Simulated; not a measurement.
{"formula": "C6H14O5", "space_group": "P2_1", "property": "spin–orbit splittings at the band edges", "method": {"name": "r²SCAN with spin–orbit coupling", "program": "dft", "known_error": "In our tests on 11 semiconductors with no atom heavier than tellurium, r²SCAN's split-off energies were typically 5% under the measured ones (in Carrier and Wei, arXiv:cond-mat/0403409), while its gaps are usually too narrow, and its spin splittings have had only one test against measurement (Sakano et al., arXiv:1205.3005)."}, "notes": ["The bands, and so the gap, were made self-consistent with spin–orbit coupling, with no atom moved.", "Coordinates of k are in the reciprocal axes of the conventional cell.", "The remaining notes are on the crystal's structure and ground state.", "In a crystal of molecules, the gap in r²SCAN+rVV10 was typically 35 to 45% narrower than by G₀W₀ in our tests."], "structure": {"cell": {"a": 4.74, "b": 4.731, "c": 16.775, "beta": 94.01}, "sites": [["C", "2a", 0.0802, 0, 0.1321], ["C", "2a", 0.121, 0.8763, 0.2803], ["C", "2a", 0.1621, 0.7742, 0.4282], ["C", "2a", 0.2443, 0.0499, 0.0589], ["C", "2a", 0.2782, 0.9489, 0.2067], ["C", "2a", 0.322, 0.8247, 0.3541], ["H", "2a", -0.0191, 0.0535, 0.2931], ["H", "2a", -0.0061, 0.3719, 0.1804], ["H", "2a", 0.0575, 0.3158, 0.8775], ["H", "2a", 0.0173, 0.9516, 0.4364], ["H", "2a", 0.0352, 0.5813, 0.4214], ["H", "2a", 0.1002, 0.0776, 0.006], ["H", "2a", 0.2063, 0.1233, 0.706], ["H", "2a", 0.3772, 0.2379, 0.0669], ["H", "2a", 0.3808, 0.8691, 0.0485], ["H", "2a", 0.4173, 0.7707, 0.1942], ["H", "2a", 0.4532, 0.9157, 0.5067], ["H", "2a", 0.3939, 0.7002, 0.8074], ["H", "2a", 0.4076, 0.4524, 0.3061], ["H", "2a", 0.4592, 1.0089, 0.3646], ["O", "2a", 0.0391, 0.1287, 0.7384], ["O", "2a", 0.103, 0.7353, 0.8558], ["O", "2a", 0.3499, 0.7369, 0.4974], ["O", "2a", 0.4398, 0.1954, 0.2252], ["O", "2a", 0.4951, 0.0903, 0.6582]], "relaxed_in": "r²SCAN+rVV10", "starting_structure": "a measured one from the Crystallography Open Database"}, "values": {"r²SCAN_gap_without_the_coupling_eV": 6.02, "r²SCAN_gap_with_the_coupling_eV": 6.02, "valence_top_at": "near k = (0, 0.38, 0)", "conduction_bottom_at": "near k = (0.12, 0, −0.29)", "valence_spin_splitting_meV": 1, "conduction_spin_splitting_meV": 0}, "ground_state": {"method": "r²SCAN+rVV10", "program": "dft", "energy_above_hull_meV_per_atom": 156, "magnetic_order": "none"}, "notes_on_the_results": {"notes": ["Without the coupling, neither edge is a threefold level that lies clear of the other bands, so no split-off energy is given.", "Spins at the valence edge: the band's two branches lie within 1 meV of each other. The edge lies 0.166 Å⁻¹ from the zone-boundary point k = (0, 0.5, 0), where time reversal makes them meet, and 36 meV higher than the band there. That is more than the splitting, so the edge has been moved by something else, and no linear coefficient describes it.", "Spins at the conduction edge: the band's two branches lie within 1 meV of each other. The edge lies 0.188 Å⁻¹ from the zone-boundary point k = (0, 0, 0.5), where time reversal makes them meet, and 24 meV lower than the band there. That is more than the splitting, so the edge has been moved by something else, and no linear coefficient describes it.", "The remaining notes are on the crystal's structure and ground state.", "Its volume ends 6% smaller than in the measured structure from which it began. The calculation leaves out thermal and zero-point expansion.", "Another structure of this formula, a measured one (COD 2014866) in space group C2, made of separate C₆H₁₂O₄ and H₂O groups, lies 33 meV per atom below the crystal."]}, "run_times": {"this_property": ["r²SCAN single point (50 atoms, 24 k-points): 20 s on 4 vCPUs (Intel Xeon).", "r²SCAN single point (50 atoms, 112 k-points): 22 s on 16 vCPUs (Intel Xeon).", "r²SCAN single point with band energies, 3 runs (50 atoms, 24 k-points): from 14 s (bands at 20 k-points) to 28 s (bands at 65 k-points) on 16 vCPUs (Intel Xeon), summing to 57 s.", "r²SCAN+SOC single point with band energies (50 atoms, 24 k-points, with a search for the band edges over many further k-points): 3.0 min on 16 vCPUs (Intel Xeon).", "Together these used 71 vCPU-minutes."]}}